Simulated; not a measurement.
{"formula": "CaAg2TiS4", "space_group": "I-42m", "property": "spin–orbit splittings at the band edges", "method": {"name": "r²SCAN with spin–orbit coupling", "program": "dft", "known_error": "In our tests on 11 semiconductors with no atom heavier than tellurium, r²SCAN's split-off energies were typically 5% under the measured ones (in Carrier and Wei, arXiv:cond-mat/0403409), while its gaps are usually too narrow, and its spin splittings have had only one test against measurement (Sakano et al., arXiv:1205.3005)."}, "notes": ["The bands, and so the gap, were made self-consistent with spin–orbit coupling, with no atom moved.", "Coordinates of k are in the reciprocal axes of the conventional cell.", "The remaining notes are on the crystal's structure and ground state.", "r²SCAN puts Cu's and Ag's filled d levels too high, so such a compound's gap is typically 0.6 to 1.1 eV too narrow, and can close."], "structure": {"cell": {"a": 6.052, "c": 10.598}, "sites": [["Ag", "4d", 0, 0.5, 0.25], ["Ca", "2a", 0, 0, 0], ["Ti", "2b", 0, 0, 0.5], ["S", "8i", 0.218, 0.218, 0.3775]], "relaxed_in": "r²SCAN", "starting_structure": "a calculated one from the Alexandria database"}, "values": {"r²SCAN_gap_without_the_coupling_eV": 1.57, "r²SCAN_gap_with_the_coupling_eV": 1.55, "valence_top_at": "near k = (0.48, 0.48, 0)", "conduction_bottom_at": "zone-boundary point k = (0, 0, 1)", "valence_spin_splitting_meV": 15, "valence_spin_splitting_coefficient_α_eV_Å": 0.26, "conduction_spin_splitting_meV": 0, "conduction_spin_splitting_coefficient_α_eV_Å": "under 0.05"}, "ground_state": {"method": "r²SCAN", "program": "dft", "energy_above_hull_meV_per_atom": 69, "magnetic_order": "none"}, "notes_on_the_results": {"notes": ["Without the coupling, neither edge is a threefold level that lies clear of the other bands, so no split-off energy is given.", "Spins at the valence edge: the band's two branches lie 15 meV apart. The edge lies 0.031 Å⁻¹ from the zone-boundary point k = (0.5, 0.5, 0), where time reversal makes them meet, and 4.6 meV higher than the band there. Near that point they part by 2αk, with a linear coefficient α of 0.26 eV Å along [1 1 0] and next to nothing across it. The spins keep mostly to one axis, along [1 −1 0]. Their component along it makes up 100% of their squared length, with each direction of k weighted by its splitting squared. The points that are equivalent to it, or nearly, have other axes, and over them all the share is 50%. Rashba's pattern makes up 57% of the spins' squared length, with the same weights.", "Spins at the conduction edge: the band's two branches lie within 1 meV of each other. Near the zone-boundary point k = (0, 0, 1) they have no splitting that is linear in k, or one with a coefficient under 0.05 eV Å. The fit gives about 0.008, which is too small to be resolved here."]}, "run_times": {"this_property": ["r²SCAN+SOC single point with band energies (8 atoms, 75 k-points, with a search for the band edges over many further k-points): 23 s on 16 vCPUs (AMD EPYC)."]}}